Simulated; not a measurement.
{"formula": "Rb3CuHg2F9", "space_group": "C2/m", "property": "relaxed structure and formation energy", "method": {"name": "r²SCAN", "program": "dft", "known_error": "On oxides and halides in our tests, it missed measured formation enthalpies by 0.07 eV per atom and volumes by 1% on average. Its competing phases and elements may have used any of our builds. Put on one zero, their energies agreed within 0.13 meV per atom in nine of ten, but about one magnetic run in fifty ended in another state."}, "notes": ["A learned potential took the relaxation's first steps, and DFT finished it. No distortion of lower symmetry was looked for, except any that an order of spins or orbitals brings, so the crystal may be unstable against one.", "The values with spin–orbit coupling rest on a further run, with no atom moved and the spins started along c. All the others leave it out.", "The hull is built from a list of measured and predicted phases of these elements, in the same method. Most of those were relaxed by a learned potential and then loosely by DFT, which in a few left the potential's cell as it was.", "In our tests the cohesive energies of 22 transition metals missed by 0.4 eV per atom on average, and a compound carries its elements' errors in proportion.", "A label such as Rb1 counts that element's sites, in the structure's order.", "The formation energy is relative to bcc Rb, fcc Cu, solid Hg and F₂ molecules.", "Our list of phases has no other structure of this formula, so none was compared.", "Its gap is called direct or indirect in the zone of the magnetic cell, which is twice as large as the crystal's primitive cell and folds its bands.", "r²SCAN can choose the wrong magnetic order, or give one to a crystal that really has none."], "caution": "Some of these results are doubtful; see the notes after them.", "structure": {"cell": {"a": 10.683, "b": 6.187, "c": 7.599, "beta": 91.31}, "sites": [["Rb", "2a", 0, 0, 0], ["Rb", "4i", 0.339, 0, 0.3265], ["Cu", "2c", 0, 0, 0.5], ["Hg", "4i", 0.3291, 0, 0.8133], ["F", "2b", 0, 0.5, 0], ["F", "4e", 0.25, 0.25, 0], ["F", "4i", 0.1308, 0, 0.6705], ["F", "8j", 0.0936, 0.2381, 0.3592]], "relaxed_in": "r²SCAN", "before_relaxation": {"source": "a calculated one from the Alexandria database", "space_group": "P-3m1", "cell": {"a": 6.28, "c": 7.734}, "sites": [["Rb", "1a", 0, 0, 0], ["Rb", "2d", "1/3", "2/3", 0.3307], ["Cu", "1b", 0, 0, 0.5], ["Hg", "2d", "1/3", "2/3", 0.8147], ["F", "3e", 0.5, 0, 0], ["F", "6i", 0.1545, 0.8455, 0.6506]]}}, "values": {"formation_energy_eV_per_atom": -2.231, "energy_above_hull_meV_per_atom": 11, "cohesive_energy_eV_per_atom": 3.23, "band_gap_eV": 0.62, "gap_is_direct": false, "least_direct_gap_eV": 0.71, "density_g_per_cm3": 5.9, "volume_Å3_per_atom": 16.74, "magnetic_order": "antiferromagnetic", "kind_of_order_is_decided_in_this_method": true, "net_moment_μB_per_formula_unit": 0.0, "formation_energy_with_spin_orbit_eV_per_atom": -2.224, "band_gap_with_spin_orbit_eV": 0.59, "dimensions_of_bonding": 3, "is_polar": false, "nearest_neighbours_Å": {"Cu–F": 1.88, "Hg–F": 2.25, "Rb–F": 2.89}, "neighbours": {"Rb1 and Rb2": "12 F at 2.89 to 3.47 Å [RbF₁₂ cuboctahedron]", "Cu": "6 F (2 at 1.88 and 4 at 2.09 Å) [CuF₆ octahedron, uneven bonds]", "Hg": "6 F at 2.25 to 2.36 Å [HgF₆ octahedron, angles 85 to 94°]", "F1 and F2": "2 Hg at 2.28 to 2.29 Å (180° apart) and 4 Rb at 3.05 to 3.09 Å", "F3 and F4": "1 Cu at 1.88 to 2.09 Å, 1 Hg at 2.25 to 2.36 Å (Cu–F–Hg 164 to 172°) and 4 Rb at 2.89 to 3.47 Å"}, "shortest_distances_of_other_pairs_Å": {"Rb–Hg": 3.7, "Rb–Cu": 3.76}, "lowest_mixture_of_other_formulas": [{"formula": "RbHgF3", "space_group": "Pnma", "share_of_atoms": 0.667, "formation_energy_eV_per_atom": -2.174, "structure_is_by_analogy": true}, {"formula": "RbCuF3", "space_group": "I4/mcm", "share_of_atoms": 0.333, "formation_energy_eV_per_atom": -2.38, "structure_is_from": "the Materials Project"}], "energy_above_that_mixture_meV_per_atom": 11}, "notes_on_the_results": {"notes": ["The crystal's relaxation began in space group P-3m1 with 15 atoms in the primitive cell, and didn't keep that symmetry.", "Through its 6 F, Cu shares corners with 6 Hg. Through its 6 F, Hg shares corners with 3 Cu and 3 Hg (Hg–F–Hg 180°). That count leaves out Rb.", "The RbHgF₃ in the mixture lies 11 meV per atom below a measured form, which is in space group Pm-3m (COD 1527534).", "Against the structure on which the magnetic orders were first compared, the lowest one's relaxation strains the crystal by up to 1.1% and shifts atoms by up to 0.29 Å.", "Without a U, the gap in r²SCAN of a compound with moments on an open d shell can be several times too narrow."]}, "run_times": {"relaxation_and_ground_state": ["The learned potential PET-MAD, first guess at the structure, which DFT may not use (15 atoms): 12 s on 4 vCPUs (AMD EPYC).", "r²SCAN single point, 7 runs (15 atoms): from 11 s (100 k-points, light settings) to 39 s (4×4×4 k-mesh, spin-polarised, light settings) on 4 vCPUs (Intel Xeon), summing to 2.5 min.", "r²SCAN single point, 11 runs (spin-polarised): from 6 s (30 atoms, 50 k-points, light settings) to 2.0 min (60 atoms, 40 k-points) on 16 vCPUs, summing to 6.0 min.", "r²SCAN relaxation, 4 runs (spin-polarised): from 14 s (15 atoms, 144 k-points, 4 steps) to 4.3 min (60 atoms, 40 k-points, 8 steps) on 16 vCPUs (Intel Xeon), summing to 6.5 min.", "r²SCAN single point with band energies, 3 runs (30 atoms, spin-polarised): from 24 s (72 k-points, bands at 25 k-points) to 2.5 min (72 k-points, bands at 89 k-points) on 16 vCPUs, summing to 3.4 min.", "r²SCAN+SOC single point with band energies (30 atoms, 36 k-points, bands at 10 k-points): 62 s on 16 vCPUs (Intel Xeon).", "Together these used 4.7 vCPU-hours."]}}